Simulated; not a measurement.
{"formula": "La2Cd2AsPO2", "space_group": "P4mm", "property": "band gap", "method": {"name": "HSE06, without phonons or spin–orbit coupling, but for the values that name the coupling", "program": "dft", "known_error": "In our tests on 150 semiconductors to which it gave 1 to 4 eV, HSE06 missed the measured gap by 0.3 eV on average, and was up to about 1 eV too narrow in ionic ones."}, "notes": ["In our tests on 16 gaps under 4 eV, HSE06 with the coupling was 0.2 eV narrower than measured on average, and it can be 1 eV narrower in an ionic crystal."], "values": {"band_gap_eV": 1.97, "gap_type": "direct", "valence_top_at": "Γ", "conduction_bottom_at": "Γ", "least_direct_gap_eV": 1.97, "band_gap_with_spin_orbit_eV": 1.9}, "structure": {"cell": {"a": 4.204, "c": 9.221}, "sites": [["La", "1a", 0, 0, 0], ["La", "1b", 0.5, 0.5, 0.253], ["Cd", "2c", 0.5, 0, 0.6338], ["As", "1a", 0, 0, 0.4408], ["P", "1b", 0.5, 0.5, 0.8156], ["O", "2c", 0.5, 0, 0.1267]], "relaxed_in": "r²SCAN", "starting_structure": "a calculated one from the Open Quantum Materials Database"}, "ground_state": {"method": "r²SCAN", "program": "dft", "energy_above_hull_meV_per_atom": 5, "band_gap_eV": 1.65, "magnetic_order": "none"}, "notes_on_the_results": {"notes": ["The gap with spin–orbit coupling is HSE06's, less the 0.07 eV that the coupling takes from the gap in r²SCAN on this structure."]}, "run_times": {"this_property": ["HSE06 single point with band energies (8 atoms, 64 k-points, bands at 2 k-points): 21 s on 16 vCPUs (Intel Xeon).", "r²SCAN+SOC single point with band energies (8 atoms, 64 k-points, with a search for the band edges over many further k-points): 28 s on 16 vCPUs (Intel Xeon).", "Together these used 13 vCPU-minutes.", "Of these, the runs added for a study of the band edges with spin–orbit coupling (methods run: r²SCAN+SOC) used 7.5 vCPU-minutes.", "A calculation may also rest on runs that weren't added for it."]}}